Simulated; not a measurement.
{"formula": "MgPd3Sn", "space_group": "C2/c", "property": "plasma frequency and Fermi velocity", "method": {"name": "r²SCAN", "program": "The DFT code and BoltzTraP2 26.3.1", "known_error": "In our tests on 28 metals, its plasma frequencies missed the measured ones by 13% in the median and were mostly too high, most of all in the magnets Fe and FeSn, at 1.7 and 2.6 times the measured."}, "notes": ["BoltzTraP2 interpolated the bands from 995 irreducible k-points. The sums over the Fermi surface are at 300 K, without spin–orbit coupling. The plasma frequency is Drude's, unscreened. All electrons are taken to have one mean free path λ, which isn't calculated. Correlations that make electrons heavier are left out."], "values": {"plasma_frequency_eV": 6.16, "rms_fermi_velocity_1e5_m_per_s": 8.79, "resistivity_times_mean_free_path_1e-16_ohm_m2": 11.6, "lowest_plasma_frequency_eV": 4.7, "highest_plasma_frequency_eV": 7.06, "resistivity_times_mean_free_path_along_best_axis_1e-16_ohm_m2": 8.82, "resistivity_times_mean_free_path_along_worst_axis_1e-16_ohm_m2": 20.8}, "structure": {"cell": {"a": 4.61, "b": 15.349, "c": 4.603, "beta": 90.32}, "sites": [["Mg", "4e", 0, 0.1443, 0.25], ["Pd", "4e", 0, 0.5546, 0.25], ["Pd", "4e", 0, 0.7497, 0.25], ["Pd", "4e", 0, 0.945, 0.25], ["Sn", "4e", 0, 0.3559, 0.25]], "relaxed_in": "r²SCAN", "starting_structure": "a calculated one from the Alexandria database"}, "ground_state": {"method": "r²SCAN", "program": "dft", "energy_above_hull_meV_per_atom": 33, "magnetic_order": "none"}, "notes_on_the_results": {"notes": ["The plasma frequency is 7.06 eV along c, 6.46 along a and 4.70 along b, with a root mean square of 6.16. On their own k-mesh, these sums have 0.31 states per eV and atom at the Fermi level.", "The resistivity times λ is 8.82 × 10⁻¹⁶ Ω m² along c, 10.4 along a and 20.8 along b, with a harmonic mean of 11.6.", "The remaining notes are on the crystal's structure and ground state.", "The crystal's structure is within 0.1 Å of space group Cmcm."]}, "run_times": {"this_property": ["r²SCAN single point with band energies, 5 runs (10 atoms, 280 k-points): from 10 s (bands at 371 k-points) to 23 s (bands at 995 k-points) on 16 vCPUs (AMD EPYC), summing to 87 s.", "BoltzTraP2, band interpolation and Boltzmann transport, 3 runs (10 atoms, 7 bands): from 8 s (995 irreducible k-points) to 9 s (371 irreducible k-points) on 4 vCPUs (AMD EPYC), summing to 26 s.", "Together these used 25 vCPU-minutes."]}}